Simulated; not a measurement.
{"formula": "Li4CaAs2", "space_group": "R-3m", "property": "refractive index and optical absorption", "method": {"name": "r²SCAN by independent particles, moved to HSE06's gap, without excitons, local fields, phonons or spin–orbit coupling", "program": "dft", "known_error": "In our tests on 54 crystals with direct gaps over 1.2 eV, it missed the refractive index measured below the gap by 3% on average, while Abbe numbers were about a quarter too high, and absorption near the edge was often only half the measured."}, "notes": ["The onsets share the error of HSE06's gap. In our tests on 150 semiconductors to which it gave 1 to 4 eV, HSE06 missed the measured gap by 0.3 eV on average, and was up to about 1 eV too narrow in ionic ones.", "The remaining notes are on the crystal's structure and ground state.", "The gap in r²SCAN is typically 20 to 30% too narrow, by our tests."], "caution": "Some of these results are doubtful; see the notes after them.", "values": {"refractive_index_at_long_wavelengths": 2.72, "electronic_permittivity": 7.37, "refractive_index_at_589_nm": 3.12, "refractive_index_at_589_nm_by_polarisation": {"across c": 3.03, "along c": 3.29}, "birefringence_at_long_wavelengths": 0.127, "birefringence_at_589_nm": 0.266, "abbe_number": null, "onset_of_direct_absorption_at_1_per_μm_eV": 2.65, "onset_above_band_gap_eV": 1.1, "onset_of_direct_absorption_at_10_per_μm_eV": 2.9, "direct_absorption_at_589_nm_per_μm": 0, "efficiency_of_an_ideal_solar_cell_0.5_μm_thick_by_direct_absorption_percent": 5.6}, "structure": {"cell": {"a": 4.34, "c": 23.078}, "sites": [["Li", "6c", 0, 0, 0.1367], ["Li", "6c", 0, 0, 0.4229], ["Ca", "3a", 0, 0, 0], ["As", "6c", 0, 0, 0.2506]], "relaxed_in": "r²SCAN", "starting_structure": "a calculated one, made by putting other elements into a structure from the Materials Project or the Crystallography Open Database and relaxing it with the learned potential PET-OMat"}, "ground_state": {"method": "r²SCAN", "program": "dft", "energy_above_hull_meV_per_atom": 6, "magnetic_order": "none"}, "notes_on_the_results": {"notes": ["Every transition is moved up by 0.17 eV, which makes the least direct gap 2.44 eV, as in HSE06. The band gap in HSE06 is 1.55 eV, and without phonons nothing is absorbed between the two.", "The transition across r²SCAN's least direct gap, at Γ, is allowed: its Kane energy 2|p|²/m is 1.43 eV, as a mean over polarisations (2.2 across c and 0.00 along c). That is summed over the 2 transitions within about 0.03 eV of the lowest.", "The polarisations' onsets lie close together: their spread, from where one reaches 1 per μm to where all do, is 0.06 eV.", "Up to 9 eV, the mean ε₂, smoothed by 0.1 eV, has peaks of 14 at 3.4 eV and 12 at 4.6 eV.", "The mean index rises by 0.5052 from 656 to 486 nm, for an Abbe number of 4.2, which doesn't count, since the crystal absorbs at or near those wavelengths.", "Sunlight (AM1.5G) offers 27.2 mA/cm² above the band gap of 1.55 eV, of which a film 500 nm thick on a mirror, with no reflection at its front, absorbs 5.0 by direct transitions. With only the radiative loss of a perfect absorber with that gap, a film's efficiency would be 5.6%. With so indirect a gap a real film also absorbs with a phonon's help, as silicon does, and could be far more efficient.", "Spin–orbit coupling, which is left out, narrows the band gap by 0.09 eV, and may move the onsets by as much."]}, "run_times": {"this_property": ["HSE06 single point with band energies (7 atoms, 108 k-points, bands at 1 k-point): 8 s on 16 vCPUs (AMD EPYC).", "r²SCAN single point with independent-particle optics (7 atoms, 196 k-points, 57 bands, k·p interpolation between the k-points): 57 s on 4 vCPUs (Intel Xeon).", "r²SCAN single point with independent-particle optics (7 atoms, 196 k-points, 1 k-point for the optics, 17 empty bands): 14 s on 4 vCPUs (Intel Xeon).", "Together these used 6.9 vCPU-minutes."]}}